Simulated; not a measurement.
{"formula": "La3Pd2Al4", "space_group": "C2/m", "property": "optical response and colour of a metal", "method": {"name": "r²SCAN", "program": "dft", "known_error": "In our tests on 21 metals, its reflectance near 633 nm missed the measured one by 4 percentage points in the median, but by 19 to 28 in copper, TiN and AuAl₂, and in an earlier test by 38 in VN."}, "notes": ["The spectrum is that of independent particles, without local fields or spin–orbit coupling. The free electrons' damping isn't calculated, but taken as 0.1 eV. The transitions between bands are smeared by 0.1 eV, and their lifetimes, which would smooth peaks and dips, are left out.", "A reflectance is a flat surface's at normal incidence, and the colour is that of its mirror reflection in daylight. They and ε are means over polarisations. The film is free-standing and has that mean ε, and the sunlight is AM1.5G. The sphere is far smaller than the wavelength, and a value for a range is a mean over photon energy.", "r²SCAN misplaces the f levels of La, so the transitions from or to them are unreliable.", "The lowest plasmon is taken as the first energy at which ε₁ rises through zero with an ε₂ under 2, or under 5 if that zero is sharp. The strongest peak of energy loss can lie far higher. Over 8 eV ε₁ often grazes zero, so the plasmon can be many eV wide, and another zero could have counted. Its energy hasn't been tested against measurement."], "structure": {"cell": {"a": 11.413, "b": 4.51, "c": 8.846, "beta": 111.87}, "sites": [["La", "2a", 0, 0, 0], ["La", "4i", 0.3179, 0, 0.3599], ["Pd", "4i", 0.4014, 0, 0.7326], ["Al", "4i", 0.0145, 0, 0.3531], ["Al", "4i", 0.2551, 0, 0.9149]], "relaxed_in": "r²SCAN", "starting_structure": "a calculated one from the Alexandria database"}, "values": {"unscreened_plasma_energy_of_free_electrons_eV": 2.51, "least_unscreened_plasma_energy_over_polarisations_eV": 1.92, "polarisation_of_plasmon_and_onset": "in the direction in which the crystal conducts best", "lowest_plasmon_eV": 12.5, "interband_onset_eV": null, "reflectance_percent": {"450 nm": 55, "550 nm": 55, "633 nm": 57, "650 nm": 57}, "permittivity_at_633_nm": {"ε1": -2.7, "ε2": 21}, "interband_ε2": {"0.5 eV": 46, "0.75 eV": 48, "1 eV": 40, "1.25 eV": 33, "1.5 eV": 26, "2 eV": 20, "3 eV": 10, "5 eV": 8.5}, "plasmonic_quality_−ε1/ε2_at_633_nm": 0.13, "colour_CIELAB": {"L*": 79, "a*": 1, "b*": 1, "C*": 1}, "sunlight_absorbed_by_an_opaque_piece_percent": 42, "daylight_through_a_10_nm_film_percent": 25, "width_of_hyperbolic_range_eV": 0.0, "absorption_of_a_small_sphere_in_water_um2_per_um3": {"400 to 700 nm": 18, "700 to 1350 nm": 4.9}, "mean_interband_ε2_from_800_to_2500_nm": 39}, "ground_state": {"method": "r²SCAN", "program": "dft", "energy_above_hull_meV_per_atom": 50, "magnetic_order": "none"}, "notes_on_the_results": {"notes": ["The free electrons' plasma energy is 2.51 eV (3.2 along b, 2.2 at 13° from a and 1.9 at 34° from c). The plasmon is given for light polarised in the direction in which the crystal conducts best. That polarisation's ε₁ first rises through zero at 3.55 eV, but with an ε₂ of 7.1 that is too damped to count as a plasmon. The lowest zero that is sharp, or has little loss, is the plasmon at 12.50 eV.", "For light polarised in the direction in which the crystal conducts best, the ε₂ of the transitions between bands is already over 1 at 0.3 eV, the lowest energy that is looked at, so no onset is given. A clear window, in which it stays under 1 just above the plasmon, is looked for only where the plasmon lies under 5 eV.", "At 633 nm, by axis, ε is −6.3 + 24i at 56° from a, −3.7 + 18i along b and 2.1 + 20i at 34° from c. Depending on the polarisation, the reflectance runs from 52 to 61%, a contrast of 9 points.", "The absorption of a small sphere of it in water has no strong, clear peak between 0.5 and 5 eV, but rises to 61 μm² per μm³ by 5 eV. The sphere's plasmon needs ε₁ near −3.5 and a small ε₂.", "From 0.3 eV, the lowest energy that is looked at, to 2.57 eV, ε₁ is negative for one polarisation and positive for another, and that is the widest of several such stretches. But to count as hyperbolic it has to be larger in size than ε₂ in both, and no such range is 0.05 eV wide. Within that stretch it comes nearest at 0.37 eV, where ε is −48 + 83i along b and 26 + 44i along a."]}, "run_times": {"this_property": ["r²SCAN single point with independent-particle optics (9 atoms, 288 k-points, 147 bands, k·p interpolation between the k-points): 2.8 min on 4 vCPUs (AMD EPYC)."]}}